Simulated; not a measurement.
{"property": "capture of carriers at a defect's level", "host": "wurtzite AlN", "formula": "AlN", "space_group": "P6_3mc", "defect": "C on a site of N", "symbol": "C_N", "level": "(+1/0)", "series": ["Capture at the levels of C_N in wurtzite AlN", "Capture at the (+1/0) level of C_N in wurtzite AlN, alone and with a neighbouring defect", "Capture at the (+1/0) level of defects on a site of N in wurtzite AlN", "Capture at the (+1/0) level of C on an anion's site, in several hosts"], "method": "Every value is calculated by DFT, and not measured, in our plane-wave PAW DFT code. Each is under its method's name: the screened hybrid HSE06; DD-r²SCAN, which is r²SCAN with a share of 1/ε∞ = 0.236 of unscreened exact exchange; the middle-range hybrid HISS; or plain r²SCAN, whose gap is too narrow. The cell has 160 sites, on r²SCAN's lattice, with one mean-value k-point and smooth cutoffs centred on 480 eV (HSE06 and HISS) and 510 eV (DD-r²SCAN and r²SCAN). Each charge's start came from a search of many sites, shapes and spins in r²SCAN and HSE06, on an earlier build. HSE06 relaxed those starts. To find two states that a downhill path joins, one charge's structure is then given the other charge and relaxed. Each method relaxed both states at those spins, and followed each along the line through the minima, with closed shells kept unpolarised. Lower electronic states were searched for at both minima's structures, and not at the other points. The points take a looser SCF tolerance than the default, which moved a test's energy by under 0.2 meV. Where the carrier leaves its orbital on the defect, the difference of the two curves is extended as a straight line. Levels have Kumagai and Oba's correction (Phys. Rev. B 89, 195205), and count from that method's own band edges. The ions beyond the cell are added, as a second vibration that a point charge displaces, to the relaxation energies, Huang–Rhys factors, light, barriers and cross-sections. Cross-sections follow Alkauskas, Yan and Van de Walle (Phys. Rev. B 90, 075202), on each method's anharmonic curves. All take HSE06's electron–phonon coupling with the bands within 26 meV of the edge, uncorrected for the cell's charge, and a point charge's Sommerfeld factor at HSE06's harmonic mean mass. That analysis is by our own code. There is no spin–orbit coupling, dispersion term, vibrational entropy or narrowing of the gap by vibrations.", "lab_check": {"result": "This kind missed most of the marks that were set before it was compared with measurements. Only its levels passed. The figures are HSE06's, mostly for Si, Ge and GaN, and no gate oxide or silicon nitride was checked.", "levels": "Passed in HSE06 and DD-r²SCAN, and missed in the other two. 55 of 57 were found, and missed by 0.13 eV on average (10% of the gap), and by up to 0.67. DD-r²SCAN's missed by 0.13, HISS's by 0.18 and r²SCAN's by 0.28. Differences within a host missed by 0.14 eV, which is 90% of their mean size, though those over 0.2 eV had the right sign in 93% of pairs. The only three in oxides (Ga₂O₃ and ZnO) were all about 0.4 eV too shallow (34 to 71% of their depth). HSE06's gaps of GaN and AlN are 8% too narrow, and the other hybrids' 5 to 16% too wide. Oxides' gaps may be further off.", "relaxation_energies": "Missed. 20 were too large by 0.17 eV on average (53% of the measured mean), as an offset and not a factor, and the other hybrids' were larger still. In GaN about 0.07 eV of that comes from how the measured ones are defined. Changes within a host were good to 28%, and those over 0.1 eV had the right sign in 96% of pairs. Ten phonon energies were 37% too low, largely as they leave out the ions beyond the cell.", "light": "Missed. All 16 energies were too low, by 0.45 eV on average (17%; DD-r²SCAN's missed by 12% and HISS's by 11%) and by up to 1.3 in ZnO, though changes over 0.2 eV within a host all had the right sign. Ten widths in GaN were within 11% on average, but their order was unreliable.", "cross_sections": "Missed badly. 30 of 44 got a value. The 16 that release under three times their relaxation energy were off by a median factor of 10, and by up to 10⁵. The other 14 were off by a median factor of about 6,000, and by up to 10¹⁰ or more, nearly all too low, as were all 7 at attractive centres.", "barriers": "Missed. The cross-sections' own had a value for only 11, which missed by 0.02 eV on average, or as much as their size. Of the 16 classical barriers on the curves, 8 were under 0.1 eV, and the rest were 0.12 to 2.3 eV. So a high barrier or a small cross-section here doesn't show that the real capture is slow."}, "known_error": "A random sample, of 69 levels of 25 defects, was repeated in HSE06 in a cell about twice as large, at one k-point. In gaps over 2 eV the levels moved by 0.3% of the gap on average, the relaxation energies by 1.5% of their mean and the barriers by 5% of theirs. In narrower gaps those were 1.3%, 7% and 27%, the last mostly in a few cases. Cross-sections typically moved under twofold, but at worst by over 10⁵ (in Ge). By the later, fuller set of those repeats, about one in nine distances between the minima, and one in seven Huang–Rhys factors, moved by 10% or more. Searching 26 crossings in all coordinates changed their barriers by about 20% of their mean, and lowered 5 by over 0.1 eV. In a small cell, VASP's HSE06 repeated 172 sums of the two relaxation energies to 0.3% of their mean in the wider gaps, and to 0.5% in the narrower. In one more it ended in another electronic state, and was 55% higher. A barrier that rests on an extended curve is rough. Searching 61 defects again, with three times the random moves, found a lower state at 7 of their 183 stable charges (4%).", "definitions": "Q is the mass-weighted distance along the straight line from the higher charge's minimum (x = 0) to the lower's (x = 1). A charge's relaxation energy is its energy at the other's structure above its own minimum. Its phonon energy is from the cell's curvature along Q about that minimum, and its Huang–Rhys factor counts the phonons in its relaxation. A barrier on the curves is the least classical energy at which the two states meet, with the carrier at its band's edge. Tunnelling or a crossing off the line can make a real activation energy far lower, and a repulsive centre's field adds to it. Marcus's is (released − λ)²/4λ, for the mean relaxation energy λ, where the two are within twofold. A capture is inverted if it releases more than the final charge's relaxation energy. Light's energies are vertical ones, between the level and that band's edge. They're given where they lie in the gap and both charges keep the carrier on the defect, and don't show that it glows. A width is at half height, for a Gaussian. It takes one vibration along the line for all those in the cell, and so is narrower than they would give wherever soft and stiff ones both take part. A cross-section is for direct capture by many phonons alone, into one final structure, and is the coefficient over √(3kT/m), with the density-of-states mass. It leaves out capture through excited or hydrogen-like states, other vibrations, Auger capture and light, so a real one can be far larger. The carrier is taken to be in its band, though many oxides trap holes by themselves. A host's atom between the sites, with an empty site beside it, has sometimes just swung aside by about 1 Å, with its bonds whole. A small v is a vacancy.", "band_gap_eV": {"HSE06": 5.59, "DD-r²SCAN": 6.65, "HISS": 6.62, "r²SCAN": 4.91}, "level_above_valence_band_eV": {"HSE06": 0.71, "DD-r²SCAN": 1.19, "HISS": 1.14, "r²SCAN": 0.24}, "distance_between_the_minima_u½Å": {"HSE06": 1.33, "DD-r²SCAN": 1.39, "HISS": 1.38, "r²SCAN": 1.2}, "longest_move_of_an_atom_Å": {"HSE06": 0.15, "DD-r²SCAN": 0.16, "HISS": 0.16, "r²SCAN": 0.13}, "part_of_each_relaxation_energy_from_ions_beyond_the_cell_eV": 0.2, "states": [{"charge": 1, "net_spin_μB": 2, "structure_in_HSE06": "One C lies on a 4-fold site of N, with 4 Al at 1.97 to 2.15 Å.", "relaxation_is_a_rough_one_from_an_extended_curve_in": "r²SCAN", "relaxation_energy_eV": {"HSE06": 0.71, "DD-r²SCAN": 0.79, "HISS": 0.86, "r²SCAN": 0.57}, "phonon_energy_meV": {"HSE06": 49, "DD-r²SCAN": 50, "HISS": 53, "r²SCAN": 47}, "Huang_Rhys_factor": {"HSE06": 12.0, "DD-r²SCAN": 14.0, "HISS": 14.0, "r²SCAN": 9.6}}, {"charge": 0, "net_spin_μB": 1, "structure_in_HSE06": "One C lies on a 4-fold site of N, with 4 Al at 1.93 to 2.04 Å.", "relaxation_energy_eV": {"HSE06": 0.82, "DD-r²SCAN": 0.9, "HISS": 0.97, "r²SCAN": 0.7}, "phonon_energy_meV": {"HSE06": 56, "DD-r²SCAN": 57, "HISS": 61, "r²SCAN": 56}, "Huang_Rhys_factor": {"HSE06": 13.0, "DD-r²SCAN": 14.0, "HISS": 14.0, "r²SCAN": 11.0}}], "electron_capture": {"reaction": "C_N(+1) + e⁻ → C_N(0)", "centre": "attractive", "energy_released_eV": {"HSE06": 4.89, "DD-r²SCAN": 5.46, "HISS": 5.48, "r²SCAN": 4.66}, "barrier_rests_on_an_extended_curve_in": "HSE06, DD-r²SCAN, HISS and r²SCAN", "barrier_on_the_curves_eV": {"HSE06": "over 2.5", "DD-r²SCAN": "over 2.5", "HISS": "over 2.5", "r²SCAN": "over 2.5"}, "Marcus's_barrier_eV": {"HSE06": "over 2.5", "DD-r²SCAN": "over 2.5", "HISS": "over 2.5", "r²SCAN": "over 2.5"}, "emitted_light_eV": {"HSE06": 4.07, "DD-r²SCAN": 4.56, "HISS": 4.51, "r²SCAN": 3.97}, "its_width_at_0_K_eV": {"HSE06": 0.55, "DD-r²SCAN": 0.58, "HISS": 0.61, "r²SCAN": 0.52}, "absorbed_light_that_frees_the_carrier_eV": {"HSE06": 5.59, "DD-r²SCAN": 6.25, "HISS": 6.34}, "doubts_on_the_cross_section": "In HSE06 the capture releases over three times its relaxation energy, where one vibration gives far too little, and other routes usually take over. An attractive centre often captures much faster through its hydrogen-like states.", "direct_multiphonon_cross_section_at_300_K_cm²": {"HSE06": "under 1e-24", "DD-r²SCAN": "under 1e-24", "HISS": "under 1e-24", "r²SCAN": "under 1e-24"}, "in_HSE06": {"coupling_eV_per_u½Å": 0.0072, "coupling_taken_at": "C_N(0)", "Sommerfeld_factor_at_300_K": 11.0}}, "hole_capture": {"reaction": "C_N(0) + h⁺ → C_N(+1)", "centre": "neutral", "energy_released_eV": {"HSE06": 0.71, "DD-r²SCAN": 1.19, "HISS": 1.14, "r²SCAN": 0.24}, "barrier_rests_on_an_extended_curve_in": "DD-r²SCAN and HISS", "barrier_on_the_curves_eV": {"HSE06": 0.0, "DD-r²SCAN": 0.06, "HISS": 0.03, "r²SCAN": 0.05}, "Marcus's_barrier_eV": {"HSE06": 0.0, "DD-r²SCAN": 0.04, "HISS": 0.01, "r²SCAN": 0.06}, "emitted_light_eV": {"DD-r²SCAN": 0.4, "HISS": 0.27}, "absorbed_light_that_frees_the_carrier_eV": {"HSE06": 1.53, "DD-r²SCAN": 2.09, "HISS": 2.11, "r²SCAN": 0.94}, "direct_multiphonon_cross_section_at_300_K_cm²": {"HSE06": 2.1e-15, "DD-r²SCAN": 7.2e-16, "HISS": 1.3e-15, "r²SCAN": 3.3e-16}, "its_range_among_the_hybrids_in_decades": 0.5, "in_HSE06": {"coupling_eV_per_u½Å": 0.02, "coupling_taken_at": "C_N(+1)", "Sommerfeld_factor_at_300_K": 1.0, "coefficient_at_300_K_cm³_per_s": 2e-08, "cross_section_cm²": {"150 K": 3.1e-15, "450 K": 1.6e-15}, "its_activation_energy_near_300_K_eV": -0.02}}, "agreement_between_methods": {"the_level_lies": {"in the gap's lower half": "HSE06, DD-r²SCAN, HISS and r²SCAN"}, "the_lower_barrier_on_the_curves_is": {"the hole's": "HSE06, DD-r²SCAN, HISS and r²SCAN"}, "the_electron's_capture_is": {"inverted": "HSE06, DD-r²SCAN, HISS and r²SCAN"}, "the_hole's_capture_is": {"inverted": "HSE06, DD-r²SCAN and HISS", "not inverted": "r²SCAN"}, "range_of_λ_among_the_hybrids_as_percent_of_its_mean": 18}, "atoms_in_HSE06": {"orbital_that_takes_the_carrier": "By Löwdin's projections at x = 0.5 and one k-point, which can make like atoms differ, it has 54% on C1 (mostly p), 6% on Al3 (mostly p), 6% on N4 (mostly p) and 6% on N3 (mostly p), and 4% on the half of the atoms that is furthest from the defect.", "bonds_and_near_distances_that_change_most_Å_from_+1_to_0": ["Al3–C1 2.060 → 1.929", "Al4–C1 2.153 → 2.036", "Al2–C1 2.042 → 1.949", "Al3–N6 1.844 → 1.892", "Al2–N1 1.873 → 1.916", "Al4–N5 1.851 → 1.891"], "columns": "atom | place at x = 0, in Å from the defect's middle | move to x = 1, in Å | moments at x = 0 and 1, in μB | Bader charges likewise", "nearest_atoms": ["C1 | 0.00 0.00 0.00 | -0.03 0.07 0.02 | 1.03 0.50 | -1.89 -2.47", "Al1 | -0.02 -1.89 0.56 | -0.01 0.08 -0.04 | 0.06 0.04 | 2.46 2.46", "Al2 | 1.64 1.08 0.57 | -0.04 -0.06 -0.06 | 0.10 0.05 | 2.45 2.46", "Al3 | -1.66 1.07 0.58 | 0.03 -0.07 0.01 | 0.10 0.03 | 2.45 2.46", "Al4 | -0.01 0.06 -2.15 | 0.04 -0.01 0.14 | 0.11 0.10 | 2.45 2.45", "N1 | 1.54 0.97 2.44 | 0.00 0.00 -0.01 | 0.05 0.05 | -2.45 -2.46", "N2 | -1.56 0.97 2.44 | -0.03 0.01 0.04 | 0.06 0.01 | -2.45 -2.48", "N3 | 3.08 0.07 -0.05 | 0.04 0.00 0.00 | 0.06 0.00 | -2.45 -2.48", "N4 | -3.10 0.07 -0.05 | -0.05 0.00 0.01 | 0.06 0.00 | -2.45 -2.48", "N5 | -1.57 0.97 -2.54 | 0.03 -0.02 0.02 | 0.05 0.06 | -2.46 -2.45", "N6 | -1.57 2.81 -0.06 | -0.01 -0.02 0.02 | 0.01 0.00 | -2.48 -2.48"]}, "curves_in_HSE06": {"columns": "x | Q in u½Å | the cell's energy in eV above its own minimum, of C_N(+1) | of C_N(0). Brackets mark a point that the curve leaves out, as one charge's electrons are changing their state there or before it, and a dash one that wasn't obtained.", "points": ["-2.32 | -3.09 | 2.589 | –", "-1.68 | -2.25 | 1.392 | –", "-1.09 | -1.46 | 0.595 | –", "-0.52 | -0.70 | 0.138 | (1.337)", "0.00 | 0.00 | 0.000 | 0.619", "0.25 | 0.33 | 0.032 | 0.356", "0.50 | 0.67 | 0.127 | 0.161", "0.75 | 1.00 | 0.286 | 0.041", "1.00 | 1.33 | 0.507 | 0.000", "1.46 | 1.95 | (0.958) | 0.148", "1.93 | 2.57 | – | 0.610", "2.40 | 3.19 | – | 1.409", "2.88 | 3.84 | – | 2.609"]}, "host_crystal": {"primitive_cell_Å": ["3.1071 0.0000 0.0000", "-1.5536 2.6908 0.0000", "0.0000 0.0000 4.9789"], "supercell_matrix": [[-4, 0, 0], [1, -2, 2], [2, 5, 0]], "nearest_image_Å": 12.4, "means_over_directions_in_r²SCAN": {"optical_permittivity": 4.24, "static_permittivity": 8.23, "mean_longitudinal_optical_phonon_meV": 113}, "masses_of_one_band_and_valley_in_HSE06": {"electron": {"density_of_states": 0.3, "harmonic_mean": 0.3}, "hole": {"density_of_states": 1.6, "harmonic_mean": 0.64}}}, "run_times": ["HSE06 relaxation and search for lower electronic states in our DFT code, 3 runs (160 atoms): 19 to 36 s each on one H200.", "HSE06 in our DFT code: both charges' relaxations, the points of both curves, and the searches for lower electronic states (160 atoms): 178 s on one H200.", "HSE06 relaxation of the perfect supercell, and band edges in the primitive cell, in our DFT code (160 atoms): 16 s on one H200.", "HSE06 electron–phonon couplings with the band edges in our DFT code (160 atoms): 115 s on one H200.", "DD-r²SCAN in our DFT code: both charges' relaxations, the points of both curves, and the searches for lower electronic states (160 atoms): 227 s on one H200.", "DD-r²SCAN relaxation of the perfect supercell, and band edges in the primitive cell, in our DFT code (160 atoms): 17 s on one H200.", "HISS in our DFT code: both charges' relaxations, the points of both curves, and the searches for lower electronic states (160 atoms): 256 s on one H200.", "HISS relaxation of the perfect supercell, and band edges in the primitive cell, in our DFT code (160 atoms): 34 s on one H200.", "r²SCAN in our DFT code: both charges' relaxations, the points of both curves, and the searches for lower electronic states (160 atoms): 341 s on 32 vCPUs (AMD EPYC).", "r²SCAN relaxation of the perfect supercell, and band edges in the primitive cell, in our DFT code (160 atoms): 12 s on one H200."]}